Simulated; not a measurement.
{"formula": "CaAl12", "space_group": "I4/mmm", "property": "relaxed structure and formation energy", "method": {"name": "r²SCAN", "program": "dft", "known_error": "On alloys and other crystals with few anions or none in our tests, it missed measured formation enthalpies by 0.05 eV per atom and volumes by 1.5% on average. Its competing phases and elements may have used any of our builds. Put on one zero, their energies agreed within 0.13 meV per atom in nine of ten, but about one magnetic run in fifty ended in another state."}, "notes": ["A learned potential took the relaxation's first steps, and DFT finished it. No distortion of lower symmetry was looked for, except any that an order of spins or orbitals brings, so the crystal may be unstable against one.", "The hull is built from a list of measured and predicted phases of these elements, in the same method. Most of those were relaxed by a learned potential and then loosely by DFT, which in a few left the potential's cell as it was.", "The states at the Fermi level are averaged over about 0.1 eV.", "A label such as Al1 counts that element's sites, in the structure's order.", "The formation energy is relative to fcc Ca and fcc Al.", "Our list of phases has no other structure of this formula, so none was compared."], "structure": {"cell": {"a": 9.274, "c": 5.332}, "sites": [["Ca", "2a", 0, 0, 0], ["Al", "8f", 0.25, 0.25, 0.25], ["Al", "8i", 0.3547, 0, 0], ["Al", "8j", 0.2788, 0.5, 0]], "relaxed_in": "r²SCAN", "before_relaxation": {"source": "a calculated one from the Alexandria database", "space_group": "I4/mmm", "cell": {"a": 9.305, "c": 5.447}, "sites": [["Ca", "2a", 0, 0, 0], ["Al", "8f", 0.25, 0.25, 0.25], ["Al", "8i", 0.3556, 0, 0], ["Al", "8j", 0.2798, 0.5, 0]]}}, "values": {"formation_energy_eV_per_atom": -0.044, "energy_above_hull_meV_per_atom": 40, "cohesive_energy_eV_per_atom": 3.52, "band_gap_eV": 0.0, "states_at_fermi_level_per_eV_per_atom": 0.39, "unenhanced_sommerfeld_coefficient_mJ_per_K2_per_mol_of_atoms": 0.91, "density_g_per_cm3": 2.63, "volume_Å3_per_atom": 17.64, "magnetic_order": "none", "dimensions_of_bonding": 3, "is_polar": false, "nearest_neighbours_Å": {"Al–Al": 2.67, "Ca–Al": 3.29}, "neighbours": {"Ca": "20 Al (4 at 3.29, 8 at 3.36 and 8 at 3.54 Å)", "Al1": "10 Al (2 at 2.67, 4 at 2.69 and 4 at 2.85 Å) and 2 Ca at 3.54 Å [icosahedron]", "Al2": "13 Al at 2.70 to 3.28 Å and 1 Ca at 3.29 Å", "Al3": "10 Al at 2.69 to 2.94 Å and 2 Ca at 3.36 Å [distorted icosahedron]"}, "lowest_mixture_of_other_formulas": [{"formula": "Al", "share_of_atoms": 0.769}, {"formula": "CaAl2", "space_group": "Fd-3m", "share_of_atoms": 0.231, "formation_energy_eV_per_atom": -0.363, "structure_is_from": "the Materials Project"}], "energy_above_that_mixture_meV_per_atom": 40}, "notes_on_the_results": {"notes": ["The relaxed crystal is itself among the listed phases, one from Alexandria.", "No moments survive from a start with parallel spins."]}, "run_times": {"relaxation_and_ground_state": ["The learned potential PET-MAD, first guess at the structure, which DFT may not use (13 atoms): 12 s on 4 vCPUs (Intel Xeon).", "r²SCAN single point, 4 runs (13 atoms): from 8 s (160 k-points, light settings) to 12 s (384 k-points) on 4 vCPUs (AMD EPYC), summing to 43 s.", "r²SCAN relaxation, 2 runs (13 atoms, 5 steps): 6 s (160 k-points) and 10 s (384 k-points) on 16 vCPUs (AMD EPYC).", "r²SCAN single point with band energies (13 atoms, 180 k-points, bands at 129 k-points): 7 s on 16 vCPUs (AMD EPYC).", "Together these used 9.8 vCPU-minutes."]}}